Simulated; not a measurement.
{"formula": "CH3NH3SnCl3", "space_group": "Pm", "property": "band gap", "method": {"name": "HSE06, without phonons or spin–orbit coupling, but for the values that name the coupling", "program": "dft", "known_error": "In our tests on 150 semiconductors to which it gave 1 to 4 eV, HSE06 missed the measured gap by 0.3 eV on average, and was up to about 1 eV too narrow in ionic ones."}, "notes": ["The change that spin–orbit coupling makes to the gap is from HSE06 made self-consistent with it.", "If this is a halide perovskite, its gap with the coupling is far too narrow: in our tests by 0.5 eV with germanium, and in static cubic cells by 1.1 to 2.1 with tin and 1.5 with lead.", "Coordinates of k are in the reciprocal axes of the conventional cell."], "caution": "The crystal's structure or ground state is in some doubt; see the notes after the results.", "structure": {"cell": {"a": 5.713, "b": 5.508, "c": 5.721, "beta": 98.62}, "sites": [["N", "1a", 0, 0, 0], ["H", "1a", -0.0405, 0, 0.8197], ["H", "1a", 0.8418, 0, 0.3081], ["H", "2c", 0.1023, 0.1515, 0.0473], ["H", "2c", 0.6823, 0.1624, 1.0657], ["Sn", "1b", 0.364, 0.5, 0.6018], ["C", "1a", 0.785, 0, 0.1182], ["Cl", "1a", 0.3388, 0, 0.5656], ["Cl", "1b", 0.3052, 0.5, 0.144], ["Cl", "1b", 0.9148, 0.5, 0.5916]], "relaxed_in": "r²SCAN+rVV10", "starting_structure": "a calculated one from the Materials Project"}, "values": {"band_gap_eV": 2.78, "gap_type": "direct", "valence_top_at": "zone-boundary point k = (0.5, 0.5, −0.5)", "conduction_bottom_at": "zone-boundary point k = (0.5, 0.5, −0.5)", "least_direct_gap_eV": 2.78, "band_gap_with_spin_orbit_eV": 2.58, "gap_type_with_spin_orbit": "indirect, but nearly direct", "least_direct_gap_with_spin_orbit_eV": 2.61}, "ground_state": {"method": "r²SCAN+rVV10", "program": "dft", "energy_above_hull_meV_per_atom": 44, "band_gap_eV": 2.4, "band_gap_with_spin_orbit_eV": 2.2, "magnetic_order": "none"}, "notes_on_the_results": {"notes": ["The remaining notes are on the crystal's structure and ground state.", "The crystal's relaxation moved far from the starting structure."]}, "run_times": {"this_property": ["HSE06 single point with band energies, 2 runs (12 atoms, bands at 3 k-points): 12 s (3×3×3 k-mesh) and 20 s (54 k-points) on 16 vCPUs (Intel Xeon).", "HSE06+SOC single point with band energies (12 atoms, 3×3×3 k-mesh, bands at 3 k-points): 90 s on 16 vCPUs (Intel Xeon).", "Together these used 33 vCPU-minutes."]}}